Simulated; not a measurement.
{"formula": "K2BiUO6", "space_group": "P4/m", "property": "relaxed structure and formation energy", "method": {"name": "r²SCAN", "program": "dft", "known_error": "On compounds of Pa to Cm in our tests, with or without rVV10, it missed over 50 measured formation enthalpies by 0.07 to 0.08 eV per atom and 147 volumes by 2.2% on average. Its competing phases and elements may have used any of our builds. Put on one zero, their energies agreed within 0.13 meV per atom in nine of ten, but about one magnetic run in fifty ended in another state."}, "notes": ["A learned potential took the relaxation's first steps, and DFT finished it. No distortion of lower symmetry was looked for, except any that an order of spins or orbitals brings, so the crystal may be unstable against one.", "The values with spin–orbit coupling rest on a further run, with no atom moved. All the others leave it out. With Pa to Cm we haven't tested the coupling's effect on the formation energy against measurement, and it can differ much between functionals and between programs.", "The hull is built from a list of measured and predicted phases of these elements, in the same method. Most of those were relaxed by a learned potential and then loosely by DFT, which in a few left the potential's cell as it was.", "In our tests the cohesive energies of Th to Cm missed by up to 1 eV per atom.", "Without spin–orbit coupling, which lowers free atoms of Tl, Pb, Bi and Po, the cohesive energy is too high.", "A label such as Bi1 counts that element's sites, in the structure's order.", "Our list of phases has no other structure of this formula, so none was compared.", "Uranium has no stable isotope, so this crystal is radioactive.", "Where empty 5f levels set the gap, that in r²SCAN can be far narrower than a hybrid functional's, and we haven't tested it against measurement."], "structure": {"cell": {"a": 6.038, "c": 8.623}, "sites": [["K", "4i", 0, 0.5, 0.2442], ["Bi", "1a", 0, 0, 0], ["Bi", "1d", 0.5, 0.5, 0.5], ["U", "1b", 0, 0, 0.5], ["U", "1c", 0.5, 0.5, 0], ["O", "2g", 0, 0, 0.2409], ["O", "2h", 0.5, 0.5, 0.2291], ["O", "4j", 0.2474, 0.2536, 0], ["O", "4k", 0.1916, 0.7271, 0.5]], "relaxed_in": "r²SCAN", "before_relaxation": {"source": "a calculated one from the Alexandria database", "space_group": "P4/m", "cell": {"a": 6.114, "c": 8.714}, "sites": [["K", "4i", 0, 0.5, 0.2464], ["Bi", "1a", 0, 0, 0], ["Bi", "1d", 0.5, 0.5, 0.5], ["U", "1b", 0, 0, 0.5], ["U", "1c", 0.5, 0.5, 0], ["O", "2g", 0, 0, 0.244], ["O", "2h", 0.5, 0.5, 0.2289], ["O", "4j", 0.2499, 0.2558, 0], ["O", "4k", 0.1967, 0.7326, 0.5]]}}, "values": {"formation_energy_eV_per_atom": -2.327, "energy_above_hull_meV_per_atom": 4, "cohesive_energy_eV_per_atom": 4.98, "band_gap_eV": 1.11, "gap_is_direct": false, "least_direct_gap_eV": 1.18, "density_g_per_cm3": 6.56, "volume_Å3_per_atom": 15.72, "magnetic_order": "none", "formation_energy_with_spin_orbit_eV_per_atom": -2.301, "band_gap_with_spin_orbit_eV": 1.03, "least_direct_gap_with_spin_orbit_eV": 1.06, "dimensions_of_bonding": 3, "is_polar": false, "nearest_neighbours_Å": {"U–O": 1.98, "Bi–O": 2.08, "K–O": 2.84}, "neighbours": {"K": "12 O at 2.84 to 3.32 Å [KO₁₂ cuboctahedron]", "Bi1": "6 O (2 at 2.08 and 4 at 2.14 Å) [BiO₆ octahedron]", "Bi2": "6 O (4 at 2.31 and 2 at 2.34 Å) [BiO₆ octahedron]", "U1 and U2": "6 O at 1.98 to 2.23 Å [UO₆ octahedron, uneven bonds]", "O1 and O3": "1 Bi at 2.08 to 2.14 Å, 1 U at 2.13 to 2.23 Å and 4 K at 2.98 to 3.02 Å", "O2": "1 U at 1.98 Å, 1 Bi at 2.34 Å and 4 K at 3.02 Å", "O4": "1 U at 2.01 Å, 1 Bi at 2.31 Å and 4 K (2 at 2.84 and 2 at 3.32 Å)"}, "shortest_distances_of_other_pairs_Å": {"K–Bi": 3.68, "K–U": 3.68}, "lowest_mixture_of_other_formulas": [{"formula": "K9BiU6O24", "space_group": "Pm-3m", "share_of_atoms": 0.5, "formation_energy_eV_per_atom": -2.852, "structure_is_from": "the Materials Project"}, {"formula": "KBiO3", "space_group": "R-3", "share_of_atoms": 0.188, "formation_energy_eV_per_atom": -1.29, "structure_is_by_analogy": true}, {"formula": "K2UO4", "space_group": "I4/mmm", "share_of_atoms": 0.175, "formation_energy_eV_per_atom": -2.853, "structure_is_from": "the Materials Project"}, {"formula": "Bi4O7", "space_group": "P-1", "share_of_atoms": 0.138, "formation_energy_eV_per_atom": -1.197, "structure_is_from": "the Materials Project"}], "energy_above_that_mixture_meV_per_atom": 4}, "notes_on_the_results": {"notes": ["Through its 6 O, each Bi shares corners with 6 U. Through its 6 O, each U shares corners with 6 Bi. That count leaves out K.", "The formation energy is relative to bcc K, rhombohedral Bi, α-U and O₂ molecules.", "The relaxed crystal is itself among the listed phases, one from Alexandria.", "No moments survive from a start with parallel spins.", "The band gap is indirect, from R to M. The least direct gap lies at X.", "Spin–orbit coupling changes the gap by at most a third, and on average narrows the direct gaps by under a third of the least one, so the bands are taken not to be inverted by it."]}, "run_times": {"relaxation_and_ground_state": ["The learned potential PET-OMat, first guess at the structure, which DFT may not use (20 atoms): 11 s on 4 vCPUs (AMD EPYC).", "r²SCAN single point, 3 runs (20 atoms): from 16 s (36 k-points) to 31 s (108 k-points) on 4 vCPUs (Intel Xeon), summing to 76 s.", "r²SCAN relaxation (20 atoms, 64 k-points, 12 steps): 31 s on 16 vCPUs (AMD EPYC).", "r²SCAN single point with band energies, 2 runs (20 atoms, 36 k-points): 11 s (bands at 53 k-points) and 14 s (bands at 43 k-points) on 16 vCPUs (Intel Xeon).", "r²SCAN+SOC single point with band energies, 2 runs (20 atoms, 36 k-points): 24 s (with a search for the band edges over many further k-points) and 25 s (bands at 11 k-points) on 16 vCPUs (Intel Xeon).", "Together these used 34 vCPU-minutes."]}}